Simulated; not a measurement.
{"formula": "Sr2Pd2Au15", "space_group": "R-3m", "property": "Mössbauer parameters", "of": {"nucleus": "197Au"}, "method": {"name": "r²SCAN", "program": "dft", "known_error": "Those of linear gold(I) were 11 to 38% too small, and those of square-planar gold(III) up to 1.9 mm/s off, most of all where the measured one is near zero."}, "notes": ["Spin–orbit coupling is left out, which can move the gradients at and beside Au. In our tests it moved some heavy elements' by next to nothing, and Bi's in Bi₂Se₃ by over half."], "values": {"sites": {"Au1": {"isomer_shift_mm_per_s": null, "quadrupole_splitting_mm_per_s": 1.76, "Vzz_1e21_V_per_m2": 16.1, "asymmetry": 0.43, "Vzz_axis": "at 71° to its shortest bond (to Au)"}, "Au2": {"isomer_shift_mm_per_s": null, "quadrupole_splitting_mm_per_s": -1.73, "Vzz_1e21_V_per_m2": -16.1, "asymmetry": 0.3, "Vzz_axis": "at 21° to its shortest bond (to Au)"}, "Au3": {"isomer_shift_mm_per_s": null, "quadrupole_splitting_mm_per_s": -2.19, "Vzz_1e21_V_per_m2": -19.5, "asymmetry": 0.59, "Vzz_axis": "at right angles to c"}}}, "structure": {"cell": {"a": 9.603, "c": 13.991}, "sites": [["Sr", "6c", 0, 0, 0.3337], ["Pd", "6c", 0, 0, 0.0981], ["Au", "9d", 0.5, 0, 0.5], ["Au", "18f", 0.2991, 0, 0], ["Au", "18h", 0.1651, 0.8349, 0.4843]], "relaxed_in": "r²SCAN", "starting_structure": "a calculated one from the Alexandria database"}, "ground_state": {"method": "r²SCAN", "program": "dft", "energy_above_hull_meV_per_atom": 23, "magnetic_order": "none"}, "notes_on_the_results": {"notes": ["The parameters are for atoms at rest. Velocities are for the γ ray of 77.3 keV. The splitting has the sign of eQVzz, for the ground level's tabulated quadrupole moment Q of +547 mb (Stone, IAEA, INDC(NDS)-0833, 2021). A site's number counts its element's sites in the structure's order.", "At Au1 the isomer shift comes out as +0.80 mm/s.", "At Au2 the isomer shift comes out as +0.90 mm/s.", "At Au3 the isomer shift comes out as +0.90 mm/s.", "By Löwdin's projections in the DFT code, Au1's d orbitals hold 9.72 electrons, and dxy + dx²−y² − (dxz + dyz)/2 − dz² is −0.02, with z along the axis of Vzz; Au2's d orbitals hold 9.76 electrons, and dxy + dx²−y² − (dxz + dyz)/2 − dz² is +0.03, with z along the axis of Vzz; Au3's d orbitals hold 9.74 electrons, and dxy + dx²−y² − (dxz + dyz)/2 − dz² is +0.03, with z along the axis of Vzz. These counts move charge from anions to cations, so they compare only between sites with like neighbours, and to about 0.03 electron. A positive imbalance makes Vzz more positive, but uneven p orbitals, which aren't counted, often outweigh it.", "The isomer shift is against a source in Pt, from the density at the nucleus by a straight line that is fitted to the measured shifts of 12 sites. It misses those by nearly a fifth of their range, so the shift isn't given as a value."]}, "run_times": {"this_property": ["r²SCAN single point with electric field gradients (19 atoms, 9×9×9 k-mesh): 74 s on 16 vCPUs (Intel Xeon).", "r²SCAN single point with electric field gradients on a coarser k-mesh as a check (19 atoms, 256 k-points): 2.3 min on 4 vCPUs (Intel Xeon).", "r²SCAN single point (19 atoms, 256 k-points): 23 s on 16 vCPUs (AMD EPYC).", "Together these used 35 vCPU-minutes."]}}